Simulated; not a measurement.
{"series": "Core levels of the products of the adsorption of Hhfac on hydroxylated crystalline oxides", "what_changes": "the oxide", "about": "These values are gathered from the members' own records, and the series may have further members that aren't given here. A pair of members is compared in the methods that have both. The methods disagree on it if two put it in opposite orders, each by more than any stated margin, and it's otherwise too close to tell if one is within that margin. Signs are counted likewise. A percentage is null where the mean size is within the margin. Agreement between methods doesn't show that they're right.", "quantities": [{"quantity": "F 1s binding energy from the clean face's vacuum level, in eV", "methods_and_checks": ["Plane-wave PAW DFT in VASP 6.6.1, as the difference of total energies with and without a core hole, corrected on a surface for the hole's periodic images. Each functional takes the same structure, which r²SCAN+rVV10 in our DFT code relaxed, mostly from a learned potential's proposal. Each element's binding energies are tied to one measured line, so the functionals' agreement on their size shows little, and it's their changes between members that test them. The runs have a frozen core, and on our test molecules r²SCAN's 2p shifts of Al, Si, P and S were on average 6 to 7% larger than all-electron PySCF's, by up to 0.6 eV, and some metals' were off by as large a share or more. A small shift whose initial- and final-state parts nearly cancel can be off by a larger one. A member with unlike atoms of an element gives the sort that its note names. Unless the quantity names an element, that atom can be of another element from one member to the next, as the one that binds comes first. Outside metals each face has its own zero, its vacuum level, so a change of binding energy between faces includes that of their potentials, and spectra wouldn't show it as it stands. Members can differ in their site and coverage, and their own records have the known errors."], "members": [{"member": "hydroxylated α-Al₂O₃(0001), with 15.3 bridging OH per nm²", "note": "1s of F in C5HF6O2 (which has no bond to the surface), bonded to C; its sort is unchecked against measurements", "r²SCAN": 692.51, "HSE06": 692.56, "PBEsol": 692.47}, {"member": "hydroxylated bixbyite Y₂O₃(111), with 3.1 bridging OH per nm²", "note": "1s of F in C5HF6O2, bonded to C; its sort is unchecked against measurements", "r²SCAN": 692.93, "HSE06": 693.0, "PBEsol": 692.86}, {"member": "hydroxylated monoclinic ZrO₂(-111), with 4.5 bridging OH per nm²", "note": "1s of F in C5HF6O2, bonded to C; its sort is unchecked against measurements", "r²SCAN": 693.29, "HSE06": 693.33, "PBEsol": 693.19}, {"member": "hydroxylated bixbyite In₂O₃(111), with 3.4 bridging OH per nm²", "note": "1s of F in C5HF6O2, bonded to C; its sort is unchecked against measurements", "r²SCAN": 692.55, "HSE06": 692.61, "PBEsol": 692.44}, {"member": "hydroxylated monoclinic HfO₂(-111), with 2.3 terminal OH and 2.3 bridging OH per nm²", "note": "1s of F in C5HF6O2, bonded to C; its sort is unchecked against measurements", "r²SCAN": 693.5, "HSE06": 693.58, "PBEsol": 693.42}], "agreement": {"margin": 0.1, "all methods": {"on_each_member's_sign": {"agree": 5, "disagree": 0}, "on_each_pair's_order": {"agree": 9, "disagree": 0, "too_close_to_tell": 1}}, "HSE06 against r²SCAN": {"on_each_member's_sign": {"agree": 5, "disagree": 0}, "on_each_pair's_order": {"agree": 9, "disagree": 0, "too_close_to_tell": 1}, "mean_difference": 0.06, "mean_absolute_difference_as_percent_of_the_mean_size": 0.0, "mean_absolute_difference_in_changes_between_members_as_percent_of_their_mean_size": 3.7}, "PBEsol against r²SCAN": {"on_each_member's_sign": {"agree": 5, "disagree": 0}, "on_each_pair's_order": {"agree": 9, "disagree": 0, "too_close_to_tell": 1}, "mean_difference": -0.08, "mean_absolute_difference_as_percent_of_the_mean_size": 0.0, "mean_absolute_difference_in_changes_between_members_as_percent_of_their_mean_size": 6.2}}}, {"quantity": "shift from free Hhfac's F bonded to C, in eV", "methods_and_checks": ["Plane-wave PAW DFT in VASP 6.6.1, as the difference of total energies with and without a core hole, corrected on a surface for the hole's periodic images. Each functional takes the same structure, which r²SCAN+rVV10 in our DFT code relaxed, mostly from a learned potential's proposal. Each element's binding energies are tied to one measured line, so the functionals' agreement on their size shows little, and it's their changes between members that test them. The runs have a frozen core, and on our test molecules r²SCAN's 2p shifts of Al, Si, P and S were on average 6 to 7% larger than all-electron PySCF's, by up to 0.6 eV, and some metals' were off by as large a share or more. A small shift whose initial- and final-state parts nearly cancel can be off by a larger one. A member with unlike atoms of an element gives the sort that its note names. Unless the quantity names an element, that atom can be of another element from one member to the next, as the one that binds comes first. Outside metals each face has its own zero, its vacuum level, so a change of binding energy between faces includes that of their potentials, and spectra wouldn't show it as it stands. Members can differ in their site and coverage, and their own records have the known errors."], "members": [{"member": "hydroxylated α-Al₂O₃(0001), with 15.3 bridging OH per nm²", "note": "1s of F in C5HF6O2 (which has no bond to the surface), bonded to C; counted from free Hhfac's F bonded to C (the mean of 6 such atoms, at 694.49 eV in r²SCAN, which lie from 694.41 to 694.63); its sort is unchecked against measurements", "r²SCAN": -1.97, "HSE06": -1.98, "PBEsol": -1.98}, {"member": "hydroxylated bixbyite Y₂O₃(111), with 3.1 bridging OH per nm²", "note": "1s of F in C5HF6O2, bonded to C; counted from free Hhfac's F bonded to C (the mean of 6 such atoms, at 694.49 eV in r²SCAN, which lie from 694.41 to 694.63); its sort is unchecked against measurements", "r²SCAN": -1.55, "HSE06": -1.53, "PBEsol": -1.59}, {"member": "hydroxylated monoclinic ZrO₂(-111), with 4.5 bridging OH per nm²", "note": "1s of F in C5HF6O2, bonded to C; counted from free Hhfac's F bonded to C (the mean of 6 such atoms, at 694.49 eV in r²SCAN, which lie from 694.41 to 694.63); its sort is unchecked against measurements", "r²SCAN": -1.2, "HSE06": -1.2, "PBEsol": -1.25}, {"member": "hydroxylated bixbyite In₂O₃(111), with 3.4 bridging OH per nm²", "note": "1s of F in C5HF6O2, bonded to C; counted from free Hhfac's F bonded to C (the mean of 6 such atoms, at 694.49 eV in r²SCAN, which lie from 694.41 to 694.63); its sort is unchecked against measurements", "r²SCAN": -1.94, "HSE06": -1.93, "PBEsol": -2.01}, {"member": "hydroxylated monoclinic HfO₂(-111), with 2.3 terminal OH and 2.3 bridging OH per nm²", "note": "1s of F in C5HF6O2, bonded to C; counted from free Hhfac's F bonded to C (the mean of 6 such atoms, at 694.49 eV in r²SCAN, which lie from 694.41 to 694.63); its sort is unchecked against measurements", "r²SCAN": -0.99, "HSE06": -0.95, "PBEsol": -1.03}], "agreement": {"margin": 0.1, "all methods": {"on_each_member's_sign": {"agree": 5, "disagree": 0}, "on_each_pair's_order": {"agree": 9, "disagree": 0, "too_close_to_tell": 1}}, "HSE06 against r²SCAN": {"on_each_member's_sign": {"agree": 5, "disagree": 0}, "on_each_pair's_order": {"agree": 9, "disagree": 0, "too_close_to_tell": 1}, "mean_difference": 0.012, "mean_absolute_difference_as_percent_of_the_mean_size": 1.0, "mean_absolute_difference_in_changes_between_members_as_percent_of_their_mean_size": 4.4}, "PBEsol against r²SCAN": {"on_each_member's_sign": {"agree": 5, "disagree": 0}, "on_each_pair's_order": {"agree": 9, "disagree": 0, "too_close_to_tell": 1}, "mean_difference": -0.042, "mean_absolute_difference_as_percent_of_the_mean_size": 2.7, "mean_absolute_difference_in_changes_between_members_as_percent_of_their_mean_size": 4.8}}}, {"quantity": "O 1s binding energy from the clean face's vacuum level, in eV", "methods_and_checks": ["Plane-wave PAW DFT in VASP 6.6.1, as the difference of total energies with and without a core hole, corrected on a surface for the hole's periodic images. Each functional takes the same structure, which r²SCAN+rVV10 in our DFT code relaxed, mostly from a learned potential's proposal. Each element's binding energies are tied to one measured line, so the functionals' agreement on their size shows little, and it's their changes between members that test them. The runs have a frozen core, and on our test molecules r²SCAN's 2p shifts of Al, Si, P and S were on average 6 to 7% larger than all-electron PySCF's, by up to 0.6 eV, and some metals' were off by as large a share or more. A small shift whose initial- and final-state parts nearly cancel can be off by a larger one. A member with unlike atoms of an element gives the sort that its note names. Unless the quantity names an element, that atom can be of another element from one member to the next, as the one that binds comes first. Outside metals each face has its own zero, its vacuum level, so a change of binding energy between faces includes that of their potentials, and spectra wouldn't show it as it stands. Members can differ in their site and coverage, and their own records have the known errors."], "members": [{"member": "hydroxylated α-Al₂O₃(0001), with 15.3 bridging OH per nm²", "note": "1s of O in C5HF6O2 (which has no bond to the surface), bonded to C; its sort is unchecked against measurements", "r²SCAN": 535.84, "HSE06": 535.74, "PBEsol": 535.88}, {"member": "hydroxylated bixbyite Y₂O₃(111), with 3.1 bridging OH per nm²", "note": "1s of O in C5HF6O2, bonded to C, and to Y of the surface; its own record has a doubt; its sort is unchecked against measurements. Its energy was slow to settle, probably as electrons drifted into a level that the hole pulls down, so every functional's value may include some or all of that transfer.", "r²SCAN": 536.23, "HSE06": 536.2, "PBEsol": 536.23}, {"member": "hydroxylated monoclinic ZrO₂(-111), with 4.5 bridging OH per nm²", "note": "1s of O in C5HF6O2, bonded to C, and to Zr of the surface; its own record has a doubt; its sort is unchecked against measurements. Its energy was slow to settle, probably as electrons drifted into a level that the hole pulls down, so every functional's value may include some or all of that transfer.", "r²SCAN": 536.98, "HSE06": 536.97, "PBEsol": 536.97}, {"member": "hydroxylated bixbyite In₂O₃(111), with 3.4 bridging OH per nm²", "note": "1s of O in C5HF6O2, bonded to C, and to In of the surface; its sort is unchecked against measurements", "r²SCAN": 536.41, "HSE06": 536.41, "PBEsol": 536.36}, {"member": "hydroxylated monoclinic HfO₂(-111), with 2.3 terminal OH and 2.3 bridging OH per nm²", "note": "1s of O in C5HF6O2, bonded to C, and to Hf of the surface; its sort is unchecked against measurements", "r²SCAN": 537.23, "HSE06": 537.18, "PBEsol": 537.22}], "agreement": {"margin": 0.1, "all methods": {"on_each_member's_sign": {"agree": 5, "disagree": 0}, "on_each_pair's_order": {"agree": 10, "disagree": 0}}, "HSE06 against r²SCAN": {"on_each_member's_sign": {"agree": 5, "disagree": 0}, "on_each_pair's_order": {"agree": 10, "disagree": 0}, "mean_difference": -0.038, "mean_absolute_difference_as_percent_of_the_mean_size": 0.0, "mean_absolute_difference_in_changes_between_members_as_percent_of_their_mean_size": 6.8}, "PBEsol against r²SCAN": {"on_each_member's_sign": {"agree": 5, "disagree": 0}, "on_each_pair's_order": {"agree": 10, "disagree": 0}, "mean_difference": -0.006, "mean_absolute_difference_as_percent_of_the_mean_size": 0.0, "mean_absolute_difference_in_changes_between_members_as_percent_of_their_mean_size": 5.4}}}, {"quantity": "shift from free Hhfac's O bonded to C, in eV", "methods_and_checks": ["Plane-wave PAW DFT in VASP 6.6.1, as the difference of total energies with and without a core hole, corrected on a surface for the hole's periodic images. Each functional takes the same structure, which r²SCAN+rVV10 in our DFT code relaxed, mostly from a learned potential's proposal. Each element's binding energies are tied to one measured line, so the functionals' agreement on their size shows little, and it's their changes between members that test them. The runs have a frozen core, and on our test molecules r²SCAN's 2p shifts of Al, Si, P and S were on average 6 to 7% larger than all-electron PySCF's, by up to 0.6 eV, and some metals' were off by as large a share or more. A small shift whose initial- and final-state parts nearly cancel can be off by a larger one. A member with unlike atoms of an element gives the sort that its note names. Unless the quantity names an element, that atom can be of another element from one member to the next, as the one that binds comes first. Outside metals each face has its own zero, its vacuum level, so a change of binding energy between faces includes that of their potentials, and spectra wouldn't show it as it stands. Members can differ in their site and coverage, and their own records have the known errors."], "members": [{"member": "hydroxylated α-Al₂O₃(0001), with 15.3 bridging OH per nm²", "note": "1s of O in C5HF6O2 (which has no bond to the surface), bonded to C; counted from free Hhfac's O bonded to C; its sort is unchecked against measurements", "r²SCAN": -3.07, "HSE06": -3.17, "PBEsol": -3.07}, {"member": "hydroxylated bixbyite Y₂O₃(111), with 3.1 bridging OH per nm²", "note": "1s of O in C5HF6O2, bonded to C, and to Y of the surface; counted from free Hhfac's O bonded to C; its own record has a doubt; its sort is unchecked against measurements. Its energy was slow to settle, probably as electrons drifted into a level that the hole pulls down, so every functional's value may include some or all of that transfer.", "r²SCAN": -2.67, "HSE06": -2.71, "PBEsol": -2.71}, {"member": "hydroxylated monoclinic ZrO₂(-111), with 4.5 bridging OH per nm²", "note": "1s of O in C5HF6O2, bonded to C, and to Zr of the surface; counted from free Hhfac's O bonded to C; its own record has a doubt; its sort is unchecked against measurements. Its energy was slow to settle, probably as electrons drifted into a level that the hole pulls down, so every functional's value may include some or all of that transfer.", "r²SCAN": -1.92, "HSE06": -1.94, "PBEsol": -1.97}, {"member": "hydroxylated bixbyite In₂O₃(111), with 3.4 bridging OH per nm²", "note": "1s of O in C5HF6O2, bonded to C, and to In of the surface; counted from free Hhfac's O bonded to C; its sort is unchecked against measurements", "r²SCAN": -2.49, "HSE06": -2.5, "PBEsol": -2.58}, {"member": "hydroxylated monoclinic HfO₂(-111), with 2.3 terminal OH and 2.3 bridging OH per nm²", "note": "1s of O in C5HF6O2, bonded to C, and to Hf of the surface; counted from free Hhfac's O bonded to C; its sort is unchecked against measurements", "HSE06": -1.74, "PBEsol": -1.73}]}, {"quantity": "C 1s binding energy from the clean face's vacuum level, in eV", "methods_and_checks": ["Plane-wave PAW DFT in VASP 6.6.1, as the difference of total energies with and without a core hole, corrected on a surface for the hole's periodic images. Each functional takes the same structure, which r²SCAN+rVV10 in our DFT code relaxed, mostly from a learned potential's proposal. Each element's binding energies are tied to one measured line, so the functionals' agreement on their size shows little, and it's their changes between members that test them. The runs have a frozen core, and on our test molecules r²SCAN's 2p shifts of Al, Si, P and S were on average 6 to 7% larger than all-electron PySCF's, by up to 0.6 eV, and some metals' were off by as large a share or more. A small shift whose initial- and final-state parts nearly cancel can be off by a larger one. A member with unlike atoms of an element gives the sort that its note names. Unless the quantity names an element, that atom can be of another element from one member to the next, as the one that binds comes first. Outside metals each face has its own zero, its vacuum level, so a change of binding energy between faces includes that of their potentials, and spectra wouldn't show it as it stands. Members can differ in their site and coverage, and their own records have the known errors."], "members": [{"member": "hydroxylated α-Al₂O₃(0001), with 15.3 bridging OH per nm²", "note": "1s of C in C5HF6O2 (which has no bond to the surface), bonded to O and 2 C; its own record has a doubt; its sort is unchecked against measurements. Its energy was slow to settle, probably as electrons drifted into a level that the hole pulls down, so every functional's value may include some or all of that transfer. Its values, but for PBEsol's, are from a second start, which stops sooner, with less transfer of electrons, and where a transfer is real the first may be the better.", "HSE06": 291.86, "PBEsol": 291.52}, {"member": "hydroxylated bixbyite Y₂O₃(111), with 3.1 bridging OH per nm²", "note": "1s of C in C5HF6O2, bonded to O and 2 C; its own record has a doubt; its sort is unchecked against measurements. Its energy was slow to settle, probably as electrons drifted into a level that the hole pulls down, so every functional's value may include some or all of that transfer. Its values, but for PBEsol's, are from a second start, which stops sooner, with less transfer of electrons, and where a transfer is real the first may be the better.", "r²SCAN": 291.84, "HSE06": 292.16, "PBEsol": 291.67}, {"member": "hydroxylated monoclinic ZrO₂(-111), with 4.5 bridging OH per nm²", "note": "1s of C in C5HF6O2, bonded to O and 2 C; its own record has a doubt; its sort is unchecked against measurements. Its energy was slow to settle, probably as electrons drifted into a level that the hole pulls down, so every functional's value may include some or all of that transfer. Its values, but for PBEsol's, are from a second start, which stops sooner, with less transfer of electrons, and where a transfer is real the first may be the better.", "HSE06": 293.03, "PBEsol": 292.54}, {"member": "hydroxylated bixbyite In₂O₃(111), with 3.4 bridging OH per nm²", "note": "1s of C in C5HF6O2, bonded to O and 2 C; its own record has a doubt; its sort is unchecked against measurements. Its energy was slow to settle, probably as electrons drifted into a level that the hole pulls down, so every functional's value may include some or all of that transfer.", "r²SCAN": 291.79, "HSE06": 292.17, "PBEsol": 291.65}, {"member": "hydroxylated monoclinic HfO₂(-111), with 2.3 terminal OH and 2.3 bridging OH per nm²", "note": "1s of C in C5HF6O2, bonded to O and 2 C; its own record has a doubt; its sort is unchecked against measurements. Its energy was slow to settle, probably as electrons drifted into a level that the hole pulls down, so every functional's value may include some or all of that transfer.", "r²SCAN": 292.82, "HSE06": 293.13, "PBEsol": 292.67}]}, {"quantity": "shift from free Hhfac's C bonded to O and 2 C, in eV", "methods_and_checks": ["Plane-wave PAW DFT in VASP 6.6.1, as the difference of total energies with and without a core hole, corrected on a surface for the hole's periodic images. Each functional takes the same structure, which r²SCAN+rVV10 in our DFT code relaxed, mostly from a learned potential's proposal. Each element's binding energies are tied to one measured line, so the functionals' agreement on their size shows little, and it's their changes between members that test them. The runs have a frozen core, and on our test molecules r²SCAN's 2p shifts of Al, Si, P and S were on average 6 to 7% larger than all-electron PySCF's, by up to 0.6 eV, and some metals' were off by as large a share or more. A small shift whose initial- and final-state parts nearly cancel can be off by a larger one. A member with unlike atoms of an element gives the sort that its note names. Unless the quantity names an element, that atom can be of another element from one member to the next, as the one that binds comes first. Outside metals each face has its own zero, its vacuum level, so a change of binding energy between faces includes that of their potentials, and spectra wouldn't show it as it stands. Members can differ in their site and coverage, and their own records have the known errors."], "members": [{"member": "hydroxylated α-Al₂O₃(0001), with 15.3 bridging OH per nm²", "note": "1s of C in C5HF6O2 (which has no bond to the surface), bonded to O and 2 C; counted from free Hhfac's C bonded to O and 2 C (the mean of 2 such atoms, at 294.40 eV in r²SCAN, which lie from 294.33 to 294.47); its own record has a doubt; its sort is unchecked against measurements. Its energy was slow to settle, probably as electrons drifted into a level that the hole pulls down, so every functional's value may include some or all of that transfer. Its values, but for PBEsol's, are from a second start, which stops sooner, with less transfer of electrons, and where a transfer is real the first may be the better.", "PBEsol": -2.79}, {"member": "hydroxylated bixbyite Y₂O₃(111), with 3.1 bridging OH per nm²", "note": "1s of C in C5HF6O2, bonded to O and 2 C; counted from free Hhfac's C bonded to O and 2 C (the mean of 2 such atoms, at 294.40 eV in r²SCAN, which lie from 294.33 to 294.47); its own record has a doubt; its sort is unchecked against measurements. Its energy was slow to settle, probably as electrons drifted into a level that the hole pulls down, so every functional's value may include some or all of that transfer. Its values, but for PBEsol's, are from a second start, which stops sooner, with less transfer of electrons, and where a transfer is real the first may be the better.", "r²SCAN": -2.56, "HSE06": -2.45, "PBEsol": -2.65}, {"member": "hydroxylated monoclinic ZrO₂(-111), with 4.5 bridging OH per nm²", "note": "1s of C in C5HF6O2, bonded to O and 2 C; counted from free Hhfac's C bonded to O and 2 C (the mean of 2 such atoms, at 294.40 eV in r²SCAN, which lie from 294.33 to 294.47); its own record has a doubt; its sort is unchecked against measurements. Its energy was slow to settle, probably as electrons drifted into a level that the hole pulls down, so every functional's value may include some or all of that transfer. Its values, but for PBEsol's, are from a second start, which stops sooner, with less transfer of electrons, and where a transfer is real the first may be the better.", "HSE06": -1.58, "PBEsol": -1.77}, {"member": "hydroxylated bixbyite In₂O₃(111), with 3.4 bridging OH per nm²", "note": "1s of C in C5HF6O2, bonded to O and 2 C; counted from free Hhfac's C bonded to O and 2 C (the mean of 2 such atoms, at 294.40 eV in r²SCAN, which lie from 294.33 to 294.47); its own record has a doubt; its sort is unchecked against measurements. Its energy was slow to settle, probably as electrons drifted into a level that the hole pulls down, so every functional's value may include some or all of that transfer.", "r²SCAN": -2.61, "HSE06": -2.44, "PBEsol": -2.66}, {"member": "hydroxylated monoclinic HfO₂(-111), with 2.3 terminal OH and 2.3 bridging OH per nm²", "note": "1s of C in C5HF6O2, bonded to O and 2 C; counted from free Hhfac's C bonded to O and 2 C (the mean of 2 such atoms, at 294.40 eV in r²SCAN, which lie from 294.33 to 294.47); its own record has a doubt; its sort is unchecked against measurements. Its energy was slow to settle, probably as electrons drifted into a level that the hole pulls down, so every functional's value may include some or all of that transfer.", "r²SCAN": -1.58, "HSE06": -1.47, "PBEsol": -1.65}]}, {"quantity": "shift from free Hhfac's C bonded to 3 F and C, in eV", "methods_and_checks": ["Plane-wave PAW DFT in VASP 6.6.1, as the difference of total energies with and without a core hole, corrected on a surface for the hole's periodic images. Each functional takes the same structure, which r²SCAN+rVV10 in our DFT code relaxed, mostly from a learned potential's proposal. Each element's binding energies are tied to one measured line, so the functionals' agreement on their size shows little, and it's their changes between members that test them. The runs have a frozen core, and on our test molecules r²SCAN's 2p shifts of Al, Si, P and S were on average 6 to 7% larger than all-electron PySCF's, by up to 0.6 eV, and some metals' were off by as large a share or more. A small shift whose initial- and final-state parts nearly cancel can be off by a larger one. A member with unlike atoms of an element gives the sort that its note names. Unless the quantity names an element, that atom can be of another element from one member to the next, as the one that binds comes first. Outside metals each face has its own zero, its vacuum level, so a change of binding energy between faces includes that of their potentials, and spectra wouldn't show it as it stands. Members can differ in their site and coverage, and their own records have the known errors."], "members": [{"member": "hydroxylated α-Al₂O₃(0001), with 15.3 bridging OH per nm²", "note": "1s of C in C5HF6O2 (which has no bond to the surface), bonded to 3 F and C; counted from free Hhfac's C bonded to 3 F and C (the mean of 2 such atoms, at 298.93 eV in r²SCAN, which lie from 298.76 to 299.11); its sort is unchecked against measurements", "r²SCAN": -2.43, "HSE06": -2.42, "PBEsol": -2.42}, {"member": "hydroxylated bixbyite Y₂O₃(111), with 3.1 bridging OH per nm²", "note": "1s of C in C5HF6O2, bonded to 3 F and C; counted from free Hhfac's C bonded to 3 F and C (the mean of 2 such atoms, at 298.93 eV in r²SCAN, which lie from 298.76 to 299.11); its own record has a doubt; its sort is unchecked against measurements. Its energy was slow to settle, probably as electrons drifted into a level that the hole pulls down, so every functional's value may include some or all of that transfer.", "r²SCAN": -2.03, "HSE06": -2.0, "PBEsol": -2.06}, {"member": "hydroxylated monoclinic ZrO₂(-111), with 4.5 bridging OH per nm²", "note": "1s of C in C5HF6O2, bonded to 3 F and C; counted from free Hhfac's C bonded to 3 F and C (the mean of 2 such atoms, at 298.93 eV in r²SCAN, which lie from 298.76 to 299.11); its sort is unchecked against measurements", "HSE06": -1.45, "PBEsol": -1.52}, {"member": "hydroxylated bixbyite In₂O₃(111), with 3.4 bridging OH per nm²", "note": "1s of C in C5HF6O2, bonded to 3 F and C; the mean of 1 at -2.18 and 1 at -1.91 in r²SCAN; counted from free Hhfac's C bonded to 3 F and C (the mean of 2 such atoms, at 298.93 eV in r²SCAN, which lie from 298.76 to 299.11); its own record has a doubt; its sort is unchecked against measurements. At least one line's energy was slow to settle, probably as electrons drifted into a level that the hole pulls down, so every functional's value may include some or all of that transfer.", "r²SCAN": -2.04, "HSE06": -2.0, "PBEsol": -2.12}, {"member": "hydroxylated monoclinic HfO₂(-111), with 2.3 terminal OH and 2.3 bridging OH per nm²", "note": "1s of C in C5HF6O2, bonded to 3 F and C; counted from free Hhfac's C bonded to 3 F and C (the mean of 2 such atoms, at 298.93 eV in r²SCAN, which lie from 298.76 to 299.11); its sort is unchecked against measurements", "HSE06": -1.35, "PBEsol": -1.42}]}, {"quantity": "shift from free Hhfac's C bonded to H and 2 C, in eV", "methods_and_checks": ["Plane-wave PAW DFT in VASP 6.6.1, as the difference of total energies with and without a core hole, corrected on a surface for the hole's periodic images. Each functional takes the same structure, which r²SCAN+rVV10 in our DFT code relaxed, mostly from a learned potential's proposal. Each element's binding energies are tied to one measured line, so the functionals' agreement on their size shows little, and it's their changes between members that test them. The runs have a frozen core, and on our test molecules r²SCAN's 2p shifts of Al, Si, P and S were on average 6 to 7% larger than all-electron PySCF's, by up to 0.6 eV, and some metals' were off by as large a share or more. A small shift whose initial- and final-state parts nearly cancel can be off by a larger one. A member with unlike atoms of an element gives the sort that its note names. Unless the quantity names an element, that atom can be of another element from one member to the next, as the one that binds comes first. Outside metals each face has its own zero, its vacuum level, so a change of binding energy between faces includes that of their potentials, and spectra wouldn't show it as it stands. Members can differ in their site and coverage, and their own records have the known errors."], "members": [{"member": "hydroxylated α-Al₂O₃(0001), with 15.3 bridging OH per nm²", "note": "1s of C in C5HF6O2 (which has no bond to the surface), bonded to H and 2 C; counted from free Hhfac's C bonded to H and 2 C; its sort is unchecked against measurements", "r²SCAN": -2.83, "HSE06": -2.9, "PBEsol": -2.81}, {"member": "hydroxylated bixbyite Y₂O₃(111), with 3.1 bridging OH per nm²", "note": "1s of C in C5HF6O2, bonded to H and 2 C; counted from free Hhfac's C bonded to H and 2 C; its own record has a doubt; its sort is unchecked against measurements. Its energy was slow to settle, probably as electrons drifted into a level that the hole pulls down, so every functional's value may include some or all of that transfer.", "r²SCAN": -2.47, "HSE06": -2.47, "PBEsol": -2.5}, {"member": "hydroxylated monoclinic ZrO₂(-111), with 4.5 bridging OH per nm²", "note": "1s of C in C5HF6O2, bonded to H and 2 C; counted from free Hhfac's C bonded to H and 2 C; its sort is unchecked against measurements", "r²SCAN": -1.69, "HSE06": -1.7, "PBEsol": -1.71}, {"member": "hydroxylated bixbyite In₂O₃(111), with 3.4 bridging OH per nm²", "note": "1s of C in C5HF6O2, bonded to H and 2 C; counted from free Hhfac's C bonded to H and 2 C; its sort is unchecked against measurements", "r²SCAN": -2.41, "HSE06": -2.39, "PBEsol": -2.48}, {"member": "hydroxylated monoclinic HfO₂(-111), with 2.3 terminal OH and 2.3 bridging OH per nm²", "note": "1s of C in C5HF6O2, bonded to H and 2 C; counted from free Hhfac's C bonded to H and 2 C; its sort is unchecked against measurements", "r²SCAN": -1.67, "PBEsol": -1.71}]}, {"quantity": "shift from the substrate's own line, of a surface atom that the species has changed, in eV", "methods_and_checks": ["Plane-wave PAW DFT in VASP 6.6.1, as the difference of total energies with and without a core hole, corrected on a surface for the hole's periodic images. Each functional takes the same structure, which r²SCAN+rVV10 in our DFT code relaxed, mostly from a learned potential's proposal. Each element's binding energies are tied to one measured line, so the functionals' agreement on their size shows little, and it's their changes between members that test them. The runs have a frozen core, and on our test molecules r²SCAN's 2p shifts of Al, Si, P and S were on average 6 to 7% larger than all-electron PySCF's, by up to 0.6 eV, and some metals' were off by as large a share or more. A small shift whose initial- and final-state parts nearly cancel can be off by a larger one. A member with unlike atoms of an element gives the sort that its note names. Unless the quantity names an element, that atom can be of another element from one member to the next, as the one that binds comes first. Outside metals each face has its own zero, its vacuum level, so a change of binding energy between faces includes that of their potentials, and spectra wouldn't show it as it stands. Members can differ in their site and coverage, and their own records have the known errors."], "members": [{"member": "hydroxylated α-Al₂O₃(0001), with 15.3 bridging OH per nm²", "note": "1s of surface O bonded to 2 H and 2 Al; its sort is unchecked against measurements", "r²SCAN": 3.43, "HSE06": 3.46, "PBEsol": 3.21}, {"member": "hydroxylated bixbyite Y₂O₃(111), with 3.1 bridging OH per nm²", "note": "3d5/2 of surface Y bonded to 5 O, and to O of the species; its sort is unchecked against measurements", "r²SCAN": 0.33, "HSE06": 0.34, "PBEsol": 0.3}, {"member": "hydroxylated monoclinic ZrO₂(-111), with 4.5 bridging OH per nm²", "note": "3d5/2 of surface Zr bonded to 6 O, and to O of the species; its sort is unchecked against measurements", "r²SCAN": 0.09, "HSE06": 0.11, "PBEsol": 0.09}, {"member": "hydroxylated bixbyite In₂O₃(111), with 3.4 bridging OH per nm²", "note": "3d5/2 of surface In bonded to 5 O, and to O of the species; its sort is unchecked against measurements", "r²SCAN": 0.31, "HSE06": 0.31, "PBEsol": 0.29}, {"member": "hydroxylated monoclinic HfO₂(-111), with 2.3 terminal OH and 2.3 bridging OH per nm²", "note": "4f7/2 of surface Hf bonded to 6 O, and to O of the species; its sort is unchecked against measurements", "r²SCAN": 0.15, "HSE06": 0.16, "PBEsol": 0.14}], "agreement": {"margin": 0.1, "all methods": {"on_each_member's_sign": {"agree": 4, "disagree": 0, "too_close_to_tell": 1}, "on_each_pair's_order": {"agree": 8, "disagree": 0, "too_close_to_tell": 2}}, "HSE06 against r²SCAN": {"on_each_member's_sign": {"agree": 4, "disagree": 0, "too_close_to_tell": 1}, "on_each_pair's_order": {"agree": 8, "disagree": 0, "too_close_to_tell": 2}, "mean_difference": 0.014, "mean_absolute_difference_as_percent_of_the_mean_size": 1.6, "mean_absolute_difference_in_changes_between_members_as_percent_of_their_mean_size": 1.0}, "PBEsol against r²SCAN": {"on_each_member's_sign": {"agree": 4, "disagree": 0, "too_close_to_tell": 1}, "on_each_pair's_order": {"agree": 8, "disagree": 0, "too_close_to_tell": 2}, "mean_difference": -0.056, "mean_absolute_difference_as_percent_of_the_mean_size": 6.5, "mean_absolute_difference_in_changes_between_members_as_percent_of_their_mean_size": 6.7}}}]}